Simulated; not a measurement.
{"formula": "NaAlSe2", "space_group": "I4/mcm", "property": "orbital make-up of the electronic states", "method": {"name": "r²SCAN, with Löwdin's projections of the states", "program": "our DFT code", "known_error": "In our tests on 61 crystals, our DFT code and VASP agreed within 0.05 eV on a centre and 1 point on a share nine times in ten, but another choice of orbitals often changes a share by 10 to 60% of itself, and typically moves a centre by 0.1 eV, or by 0.3 for an early metal's d and 0.7 for a metal's p."}, "notes": ["Our DFT code projects the states on free atoms' orbitals, made orthogonal by Löwdin's method, and our own script averages over energy, so counts and shares are approximate.", "A shell's centre is the mean energy of the middle 80% of its filled states, over all its element's atoms, and its marks are the means around their 10% and 90% points. Its count includes its share of the bonds, so a formally empty shell has one too.", "Energies are from the valence-band top, and states are counted down to −17 eV. A shell may have gaps between its marks, so its centre is a mean and needn't be a level. Weight in a distant band can pull a mark far out, and the centre too.", "The shares of the highest filled and the lowest empty state are means over any states that are degenerate with them. Those within 0.3 eV can differ, since a flatter band nearby can outweigh that state.", "These states are calculated without spin–orbit coupling, which would split Se 4p.", "The remaining notes are on the crystal's structure and ground state.", "A real form can lie above another if it is made at high pressure or temperature. DFT can also misrank two forms, as r²SCAN puts rutile above anatase, and hcp Co above bcc.", "The gap in r²SCAN is typically 20 to 30% too narrow, by our tests."], "caution": "Some of these results are doubtful; see the notes after them.", "values": {"filled_shells": {"Al 3p": {"electrons_per_atom": 1.7, "centre_eV": null, "lower_mark_eV": null, "upper_mark_eV": -1.4}, "Se 4p": {"electrons_per_atom": 4.8, "centre_eV": -1.96, "lower_mark_eV": -4.4, "upper_mark_eV": -0.6}}, "shares_within_0.3_eV_of_the_valence_band_top_percent": {"Se 4p": 97, "Al 3p": 1, "the rest": 2}, "shares_within_0.3_eV_of_the_conduction_band_bottom_percent": {"Se 4p": 7, "the rest": 93}, "shares_of_the_highest_filled_state_percent": {"Se 4p": 100}, "shares_of_the_lowest_empty_state_percent": {"Se 4p": 3, "the rest": 97}}, "structure": {"cell": {"a": 7.64, "c": 6.339}, "sites": [["Na", "4a", 0, 0, 0.25], ["Al", "4b", 0, 0.5, 0.25], ["Se", "8h", 0.1681, 0.6681, 0]], "relaxed_in": "r²SCAN", "starting_structure": "a calculated one from the Materials Project"}, "ground_state": {"method": "r²SCAN", "program": "our DFT code", "energy_above_hull_meV_per_atom": 24, "magnetic_order": "none"}, "notes_on_the_results": {"notes": ["Part of Al 3p lies far down, among the s bands, which pull its lower mark down to −12.4 eV, and can pull its centre too, which comes out at −5.68 eV, so neither is given as a value.", "The rest of the states lies in shells that aren't named, such as most elements' outer s, or in no orbital, as between the atoms. At the conduction-band bottom it is so large that the named shells are a poor description. Most metals' empty p shells aren't projected on, so their neighbours' counts and shares take in part of that weight.", "The remaining notes are on the crystal's structure and ground state.", "The crystal lies 24 meV per atom above another structure of this formula, one from our own calculations in space group I-42d."]}, "run_times": {"this_property": ["Our DFT code, r²SCAN single point with density of states (8 atoms, 5×5×5 k-mesh, 12×12×12 k-mesh for the density of states): 9 s on 16 vCPUs (AMD EPYC)."]}}